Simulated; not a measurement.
{"formula": "Cu2ZnAl", "space_group": "P4/mmm", "property": "orbital make-up of the electronic states", "method": {"name": "r²SCAN, with Löwdin's projections of the states", "program": "our DFT code", "known_error": "In our tests on 61 crystals, our DFT code and VASP agreed within 0.05 eV on a centre and 1 point on a share nine times in ten, but another choice of orbitals often changes a share by 10 to 60% of itself, and typically moves a centre by 0.1 eV, or by 0.3 for an early metal's d and 0.7 for a metal's p."}, "notes": ["Our DFT code projects the states on free atoms' orbitals, made orthogonal by Löwdin's method, and our own script averages over energy, so counts and shares are approximate.", "A shell's centre is the mean energy of the middle 80% of its filled states, over all its element's atoms, and its marks are the means around their 10% and 90% points. Its count includes its share of the bonds, so a formally empty shell has one too.", "In our tests against measurement (in arXiv:1505.05245 and arXiv:2007.11150), r²SCAN put the d states of Zn and Cd 1.6 to 3.2 eV too high.", "Energies are from the Fermi level, and states are counted down to −12 eV, or −17 for Zn 3d and Al 3p. A shell may have gaps between its marks, so its centre is a mean and needn't be a level. Weight in a distant band can pull a mark far out, and the centre too.", "Densities of states are of both spins, and are converged to about 5%, except beside narrow peaks and in dips. Those at the Fermi level are averaged over about 0.1 eV, so beside a steep edge they take in its tail."], "caution": "Some of these results are doubtful; see the notes after them.", "structure": {"cell": {"a": 2.957, "c": 5.774}, "sites": [["Cu", "2g", 0, 0, 0.2505], ["Zn", "1c", 0.5, 0.5, 0], ["Al", "1d", 0.5, 0.5, 0.5]], "relaxed_in": "r²SCAN", "starting_structure": "a calculated one from the Alexandria database"}, "values": {"filled_shells": {"Cu 3d": {"electrons_per_atom": 9.8, "centre_eV": -3.99, "lower_mark_eV": -5.2, "upper_mark_eV": -3.1}, "Zn 3d": {"electrons_per_atom": 10.0, "centre_eV": -7.97, "lower_mark_eV": -8.3, "upper_mark_eV": -7.2}, "Al 3p": {"electrons_per_atom": 2.8, "centre_eV": -4.57, "lower_mark_eV": -8.7, "upper_mark_eV": -1.0}}, "states_at_the_fermi_level_per_eV_per_atom": 0.19, "mean_states_per_eV_per_atom_in_ranges_from_the_fermi_level": {"−1.5 to 0 eV": 0.25, "−0.3 to 0 eV": 0.2, "0 to 0.3 eV": 0.19, "0 to 1.5 eV": 0.19}, "shares_at_the_fermi_level_percent": {"Al 3p": 29, "Cu 3d": 14, "Zn 3d": 1, "the rest": 56}, "states_at_the_fermi_level_per_eV_per_atom_of_its_element": {"Cu 3d": 0.052, "Zn 3d": 0.005, "Al 3p": 0.23}}, "ground_state": {"method": "r²SCAN", "program": "our DFT code", "energy_above_hull_meV_per_atom": 10, "magnetic_order": "none"}, "notes_on_the_results": {"notes": ["Within 1.5 eV of the Fermi level the density of states, per eV and atom and averaged over about 0.1 eV, is highest (0.32) at the upper end of that range. Within 1.5 eV of the Fermi level it is lowest (0.14) at +0.80 eV.", "The rest of the states lies in shells that aren't named, such as most elements' outer s, or in no orbital, as between the atoms. At the Fermi level it is so large that the named shells are a poor description. Most metals' empty p shells aren't projected on, so their neighbours' counts and shares take in part of that weight.", "The remaining notes are on the crystal's structure and ground state.", "The crystal's relaxation began in space group Pmmm with 4 atoms in the primitive cell, and ended within 0.03 Å of the higher symmetry of space group P4/mmm."]}, "run_times": {"this_property": ["Our DFT code, r²SCAN single point with density of states (4 atoms, 864 k-points, 5,808-point k-mesh for the density of states): 41 s on 4 vCPUs (Intel Xeon)."]}}